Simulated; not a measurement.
{"material": "GaN with In on 16.7% of the cation sites, as a (0001) film at +3% biaxial strain", "series": ["GaN with 8 X on cation sites, in a cell of 48 formula units, as a film at +3% strain: the element X changes", "GaN with n In on cation sites, in a cell of 48 formula units, as a film at +3% strain: the number n changes", "GaN with 8 In on cation sites, in a cell of 48 formula units, as a film: the strain changes"], "method": "Plane-wave PAW DFT in our DFT code, with static nuclei, in a neutral periodic cell of 48 formula units, Ga40In8N48. Structures were searched with the learned potential PET-MAD, which also proposed the steps, and relaxed on r²SCAN+rVV10's forces at the k-point (¼, ¼, ¼). Values in r²SCAN, PBEsol and LDA are each relaxed again in that functional, on its own lattice, and HSE06's are single points on the r²SCAN+rVV10 structures. Energies, gaps and charges are taken on four k-points that include Γ, after a search for lower electronic states, which also tries spin in the main method, and in the others if the gap is narrow. A gap is between the last filled and the first empty level there, a defect's included. The smooth cutoff is centred at 570 eV, or 510 eV in HSE06. The film is a bulk cell with no surfaces, whose plane is held at this strain from the same composition's stress-free wurtzite phase (positive is tensile). Its height is free. The cations are in one fixed quasi-random arrangement. Coordinations are Hoppe's effective ones, with their weighted bond lengths. The layered structure is the wurtzite's own cell, relaxed with each column's mean buckling held at zero, so it needn't be a minimum. Two cells' levels are lined up by the mean electrostatic potential at their N atoms. There is no vibrational, surface or interface energy.", "known_errors": ["The checks against measurements give mean differences, for r²SCAN+rVV10 unless another method is named. Our marks were set beforehand. A value's is in brackets, and changes between compositions or stresses have to be within 50% of their size, with 80% going the right way.", "The lattice constant a, against AlScN and GaScN films: 0.8% off on 13 values (mark 1%); the changes are 31% off; 9 of 9 go the right way. This met our marks.", "The ratio c/a, against AlScN, AlBN, GaScN and ZnMgO films: 0.9% off on 20 values (mark 1.5%); the changes are 33% off; 12 of 12 go the right way. This met our marks.", "The HSE06 gap, against AlScN, AlBN, AlYN and ZnMgO films: 12% off on 13 values (mark 10%); the changes are 39% off; 7 of 8 go the right way. This missed our marks.", "The dopant's share past which rock salt is lower than wurtzite, against where it first appears in films: 33% off on 4 values (mark 25%). This missed our marks. It's 49% against 35 to 40% in AlScN, 37% against 58% in ZnMgO, and 19% against 30% in AlCrN.", "Other dopants weren't checked, nor the effects of vacancies or strain.", "VASP's r²SCAN+rVV10 differs by 1% on 7 energies (of 339 meV per formula unit on average).", "In undoped crystals, on 33 energies (of 350 meV per formula unit on average), the differences from the RPA are 3% for r²SCAN+rVV10, 5% for r²SCAN, 9% for PBEsol, 6% for LDA and 4% for HSE06.", "A doped cell's stress-free phases are searched twice, the second time harder. So a lower form may remain.", "Another quasi-random arrangement of the dopants changed 36 energies between phases by 5% on average, and 27 meV per formula unit at most."], "energy_over_the_wurtzite_phase_meV_per_formula_unit": {"layered hexagonal (held flat)": {"r²SCAN+rVV10": 412.2, "r²SCAN": 414.6, "PBEsol": 395.8, "LDA": 413.1, "HSE06": 421.7, "methods_agree_on_the_sign": "yes"}}, "lowest_of_these": {"r²SCAN+rVV10": "wurtzite", "r²SCAN": "wurtzite", "PBEsol": "wurtzite", "LDA": "wurtzite", "HSE06": "wurtzite"}, "changes": {"from": "GaN with In on 16.7% of the cation sites, as a (0001) film at 0% biaxial strain", "the layered hexagonal (held flat) phase's energy over the wurtzite phase's, in meV per formula unit": {"r²SCAN+rVV10": -140.1, "r²SCAN": -127.5, "PBEsol": -131.2, "LDA": -141.4, "HSE06": -129.7, "methods_agree_on_the_sign": "yes"}, "the wurtzite phase's gap, in eV": {"r²SCAN+rVV10": -0.3, "r²SCAN": -0.3, "PBEsol": -0.27, "LDA": -0.27, "HSE06": -0.32, "methods_agree_on_the_sign": "yes"}, "the wurtzite phase's last filled and first empty levels, in eV": {"HSE06": [0.08, -0.23]}}, "phases": {"wurtzite": {"search": "PET-MAD relaxed 17 starts, of which 17 kept this phase, and r²SCAN+rVV10 refined 1.", "r²SCAN+rVV10": {"a_A": 3.333, "c_A": 5.173, "c_over_a": 1.552, "mean_u": 0.3852, "least_and_most_buckling_of_a_column_A": [0.41, 0.65], "volume_per_cation_site_A3": 24.89, "by_element": {"Ga": {"coordination": 4.0, "bond_A": 1.982, "bader_charge_e": 1.65}, "In": {"coordination": 4.0, "bond_A": 2.151, "bader_charge_e": 1.57}, "N": {"coordination": 3.9, "bond_A": 1.999, "bader_charge_e": -1.64}}, "mean_stress_in_the_plane_GPa": 10.9}, "r²SCAN": {"a_A": 3.341, "c_A": 5.187}, "PBEsol": {"a_A": 3.338, "c_A": 5.186}, "LDA": {"a_A": 3.307, "c_A": 5.14}, "gap_eV": {"r²SCAN+rVV10": 1.48, "r²SCAN": 1.47, "PBEsol": 1.07, "LDA": 1.27, "HSE06": 2.31}}, "layered hexagonal (held flat)": {"r²SCAN+rVV10": {"a_A": 3.333, "c_A": 4.859, "c_over_a": 1.458, "mean_u": 0.5, "least_and_most_buckling_of_a_column_A": [0.0, 0.0], "volume_per_cation_site_A3": 23.38, "by_element": {"Ga": {"coordination": 3.3, "bond_A": 1.913, "bader_charge_e": 1.69}, "In": {"coordination": 4.1, "bond_A": 2.128, "bader_charge_e": 1.65}, "N": {"coordination": 3.2, "bond_A": 1.933, "bader_charge_e": -1.69}}, "mean_stress_in_the_plane_GPa": -4.0}, "r²SCAN": {"a_A": 3.341, "c_A": 4.899}, "PBEsol": {"a_A": 3.338, "c_A": 4.881}, "LDA": {"a_A": 3.307, "c_A": 4.832}, "gap_eV": {"r²SCAN+rVV10": 1.58, "r²SCAN": 1.54, "PBEsol": 1.12, "LDA": 1.38, "HSE06": 2.39}, "last_filled_and_first_empty_levels'_shifts_from_the_wurtzite_phase_eV": {"HSE06": [0.22, 0.29]}}}, "r²SCAN+rVV10_structure_of_the_wurtzite_phase": {"cell_A": [[10.0, 0.0, 0.0], [0.0, 11.547, 0.0], [0.0, 0.0, 10.347]], "fractional_positions": {"Ga": "0.0017 0.0005 0.0000; 0.1646 0.2483 0.9997; 0.9995 0.1633 0.2496; 0.1626 0.4115 0.2476; 0.9961 0.0006 0.5003; 0.1615 0.2500 0.5000; 0.9989 0.1664 0.7498; 0.1612 0.4122 0.7532; 0.0033 0.5018 0.9977; 0.1619 0.7525 0.0010; 0.0019 0.6704 0.2506; 0.1610 0.9199 0.2474; 0.9973 0.4996 0.5038; 0.1587 0.7546 0.5011; 0.9977 0.6674 0.7500; 0.1612 0.9203 0.7533; 0.3300 0.9999 0.0012; 0.4997 0.2502 0.0032; 0.3309 0.1692 0.2471; 0.5019 0.4081 0.2488; 0.5036 0.2466 0.4969; 0.3311 0.1635 0.7527; 0.3307 0.4950 0.0057; 0.4989 0.7517 0.9980; 0.5019 0.9220 0.2513; 0.5066 0.7537 0.5050; 0.5004 0.9192 0.7505; 0.8345 0.2503 0.9968; 0.6688 0.1631 0.2531; 0.6720 0.9989 0.5013; 0.8343 0.2491 0.5035; 0.6685 0.1655 0.7470; 0.8372 0.4176 0.7519; 0.6653 0.4997 0.9979; 0.8398 0.7497 0.9980; 0.8374 0.9182 0.2529; 0.6727 0.4999 0.5050; 0.8353 0.7497 0.5035; 0.6730 0.6705 0.7519; 0.8379 0.9159 0.7477", "In": "0.3315 0.0013 0.4961; 0.5020 0.4106 0.7490; 0.3306 0.6699 0.2448; 0.3306 0.4971 0.4914; 0.3297 0.6703 0.7504; 0.6684 0.0003 0.9967; 0.8367 0.4138 0.2473; 0.6689 0.6700 0.2480", "N": "0.9989 0.0020 0.1899; 0.1627 0.2474 0.1893; 0.9976 0.1651 0.4411; 0.1488 0.4100 0.4360; 0.9990 0.0031 0.6903; 0.1650 0.2473 0.6916; 0.9995 0.1658 0.9397; 0.1652 0.4136 0.9434; 0.0125 0.5084 0.1861; 0.1538 0.7597 0.1881; 0.9984 0.6646 0.4418; 0.1513 0.9142 0.4359; 0.0010 0.5006 0.6942; 0.1509 0.7598 0.6898; 0.0018 0.6655 0.9390; 0.1653 0.9178 0.9433; 0.3315 0.0023 0.1945; 0.5021 0.2435 0.1927; 0.3312 0.1810 0.4357; 0.5162 0.4105 0.4403; 0.3302 0.9983 0.7030; 0.4991 0.2329 0.6853; 0.3328 0.1671 0.9438; 0.4977 0.4159 0.9548; 0.3327 0.4850 0.1971; 0.5008 0.7662 0.1837; 0.3330 0.6825 0.4545; 0.5135 0.9138 0.4402; 0.3195 0.4923 0.6965; 0.5130 0.7568 0.6933; 0.3303 0.6643 0.9606; 0.4874 0.9130 0.9379; 0.6699 0.9995 0.2033; 0.8339 0.2359 0.1860; 0.6703 0.1647 0.4434; 0.8343 0.4153 0.4544; 0.6703 0.9993 0.6942; 0.8340 0.2508 0.6934; 0.6659 0.1796 0.9355; 0.8355 0.4180 0.9439; 0.6555 0.4941 0.1844; 0.8467 0.7576 0.1870; 0.6690 0.6656 0.4548; 0.8346 0.9147 0.4437; 0.6790 0.5063 0.6940; 0.8361 0.7514 0.6926; 0.6683 0.6681 0.9436; 0.8471 0.9110 0.9360"}}, "run_times": ["one phase's search with PET-MAD, and its r²SCAN+rVV10 relaxations in our DFT code, 2 runs (96 atoms): 154 to 179 s each on 4 vCPUs (AMD EPYC).", "one phase's r²SCAN+rVV10 relaxations in our DFT code as a clamped film, with starts and steps from PET-MAD (96 atoms): 188 s on 8 vCPUs (Intel Xeon).", "one route's r²SCAN+rVV10 relaxations and elastic bands in our DFT code, with starts and steps from PET-MAD (96 atoms): 561 s on 8 vCPUs (AMD EPYC 9755).", "r²SCAN+rVV10 single points in our DFT code, with a search for lower electronic states and Bader charges (96 atoms): 384 s on 8 vCPUs (AMD EPYC 9755).", "the phases, bands and saddle relaxed again in r²SCAN, in our DFT code, with steps from PET-MAD (96 atoms): 666 s on 8 vCPUs (AMD EPYC 9755).", "r²SCAN single points in our DFT code, with a search for lower electronic states (96 atoms): 107 s on 8 vCPUs (AMD EPYC 9755).", "the phases, bands and saddle relaxed again in PBEsol, in our DFT code, with steps from PET-MAD (96 atoms): 456 s on 8 vCPUs (AMD EPYC 9755).", "PBEsol single points in our DFT code, with a search for lower electronic states (96 atoms): 183 s on 8 vCPUs (Intel Xeon Platinum 8488C).", "the phases, bands and saddle relaxed again in LDA, in our DFT code, with steps from PET-MAD (96 atoms): 421 s on 8 vCPUs (AMD EPYC 9755).", "LDA single points in our DFT code, with a search for lower electronic states (96 atoms): 65 s on 8 vCPUs (AMD EPYC 9755).", "HSE06 single points in our DFT code, with a search for lower electronic states (96 atoms): 30 s on one H100."]}